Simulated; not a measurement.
{"formula": "HfZrFeGe2", "space_group": "C2/m", "property": "Bader charges", "method": {"name": "r²SCAN, with Bader's analysis of the density", "program": "our DFT code", "known_error": "In our tests on over 100 crystals, our DFT code's and VASP's mean charges of an element differed by 0.01 e in the median, and by about 0.3 e at most, in perchlorates, where our DFT code's match a calculation with all the electrons."}, "notes": ["Sites are numbered by element in the order of the structure's list, and are given only where an element's atoms differ by 0.05 e or more.", "A Bader charge is not an oxidation state: in a salt it's usually smaller, and in an alloy it also counts how the atoms share the space.", "Our own script averages the atoms' charges, and gives any maximum of the density on a bond between two like atoms of a non-metal or metalloid to those atoms.", "Electrons between the atoms, as in an electride, count as an atom's unless the density has a maximum there.", "The values leave out spin–orbit coupling.", "The remaining notes are on the crystal's structure and ground state.", "r²SCAN puts the magnetic metals Cr, Fe and Co too low in energy beside many of their compounds, so one that has been made can seem unstable, most of all where that element is among its competing phases.", "A non-collinear magnetic order, of which none was calculated, may be lower.", "r²SCAN can give a metal moments that are too large, or that the real one lacks, and can choose the wrong order."], "caution": "The crystal's structure or ground state is in some doubt; see the notes after the results.", "structure": {"cell": {"a": 10.06, "b": 3.95, "c": 9.691, "beta": 118.1}, "sites": [["Hf", "4i", 0.0064, 0, 0.33], ["Zr", "4i", 0.1873, 0, 0.1007], ["Fe", "4i", 0.2848, 0, 0.6332], ["Ge", "4i", 0.3544, 0, 0.424], ["Ge", "4i", 0.4798, 0, 0.1225]], "relaxed_in": "r²SCAN", "starting_structure": "a calculated one from the Open Quantum Materials Database"}, "values": {"mean_charges_e": {"Hf": 1.47, "Zr": 1.35, "Fe": -0.29, "Ge": -1.26}, "charges_of_unlike_sites_e": {"Ge1": -1.04, "Ge2": -1.49}, "mean_basin_volumes_Å3": {"Hf": 14.7, "Zr": 16.1, "Fe": 13.7, "Ge": 20.2}}, "ground_state": {"method": "r²SCAN", "program": "our DFT code", "energy_above_hull_meV_per_atom": 49, "magnetic_order": "antiferromagnetic"}, "notes_on_the_results": {"notes": ["The remaining notes are on the crystal's structure and ground state.", "Against the structure on which the magnetic orders were first compared, the lowest one's relaxation strains the crystal by up to 2.9% and shifts atoms by up to 0.09 Å."]}, "run_times": {"this_property": ["Our DFT code, r²SCAN single point with Bader charges (20 atoms, 400 k-points, spin-polarised): 4.1 min on 16 vCPUs (AMD EPYC)."]}}